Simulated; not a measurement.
{"step": "H2O* → OH* + H*", "covered_by": "CO*, 14 in the cell, or 12.5 a nm²", "face": "Mo(110)", "about": "Part of a network of reactions for the thermal atomic layer deposition of Mo on itself. The slab was cut from the crystal at rev-vdW-DF2's lattice (a = 3.149 Å), and is 6.7 Å thick, with its lowest 50% of atoms held. In rev-vdW-DF2's tests of this slab with Cl, CO and an adatom, a finer k-mesh than the energies' moved an energy of adsorption by up to 0.03 eV (1.5%), a wider cell (where the site was the same) by 0.02 eV (0.8%), and more held layers by 0.02 eV (0.9%), where the percentages are of those energies' mean size. ", "method": "Plane-wave PAW DFT in our DFT code. rev-vdW-DF2 made the structures and vibrations, from starts that learned potentials proposed, and r²SCAN+rVV10, optB88-vdW and RPBE are single points on those structures. optB88-vdW is close kin to rev-vdW-DF2, so their agreement shows little. RPBE has no dispersion, so it binds large fragments too weakly, to the slab and to each other. A star marks what is adsorbed. Energies are electronic, with no zero-point energy unless they say so. PET-MAD ran with D3 dispersion. The slab is Mo64, with its lowest 32 atoms held, in a cell of 1.12 nm² by 22.5 Å, with a dipole correction. Its k-mesh is 2×2 shifted for structures and 3×3 for energies, which are extrapolated from a Gaussian smearing of 0.2 eV. Each energy had a search for lower electronic states. rev-vdW-DF2's also tested for a magnet, and the other methods have spin only where it found one. In a bond or a structure the slab's atoms are marked (s) and the layer's (l), and z is from the slab's highest atom under the layer alone. Atoms count as bonded within 1.22 times the sum of their covalent radii plus 0.1 Å, and hollows of different stacking aren't told apart. Wavenumbers are with the slab held still, so by the reduced mass the stretch of a bond to one of its atoms is too low, by up to about half where that atom is much the lighter. The layer is held still too, so the stretch of a heavy atom's bond to one of its light atoms can be several times too low. The layer's copies are spectators, and whatever the equation names is added to them. Every structure has that same count, which stay whole on the slab but are arranged anew, and its energy is taken against the layer alone, as its own search arranged it, which needn't be the lowest way. What is added can squeeze the spectators into the rest of a small cell, which can cost more than on a wide face at this coverage. Only a metal atom that is added, bare or in a complex, may bond to spectators, and not if one of its ligands is their like. Any other bond to one counts as another species, and so as another step. Whether such a layer would form, or last at a process's temperature, isn't tested here. Each reactant and product is at its lowest found, in a cell of its own with the whole layer.", "the_layer_alone_in_rev-vdW-DF2": {"copies_by_their_bonds": {"C to 1 Mo": 6, "C to 2 Mo": 4, "C to 3 Mo": 4}}, "search": "The learned potential PET-MAD began 18 scans and 40 guesses with the bonds half made, tried tops in 112 further arrangements of the spectators, and refined the lowest. DFT tried 3 of its lowest paths, and a lower one may exist. Moves between sites, of the spectators too, are taken to be faster than the step.", "known_errors": ["Against 15 barriers of small molecules on Ru, Rh, Ir and NiAl, derived from measurements (three are those of functionals that match molecular beams, one of them RPBE), the mean absolute error was 0.41 eV (46% of the mean size) in rev-vdW-DF2, 0.50 (55%) in r²SCAN+rVV10, 0.35 (39%) in optB88-vdW and 0.16 (18%) in RPBE. On average rev-vdW-DF2 put the 7 from the gas 0.56 eV (77%) too low, the 5 splittings on the surface 0.29 eV (31%) too low and the 3 recombinations 0.28 eV (22%) too high. In rev-vdW-DF2, 29 differences between them of over 0.2 eV (0.87 on average) were 58% off, and 86% had the right sign. So rev-vdW-DF2 missed our pass mark (0.2 eV and 25%, with differences under 50% off and 85% right in sign). RPBE met it. Trends between faces are barely tested. No measured case had a halogen, a precursor or a large ligand, or was on Mo or a silicide.", "That check is of clean faces. Among spectators only two values were checked, water's binding among O on Ru and CO's barrier to burning among O on Rh (with 0.44 of a layer, against the measured 0.5), and the mean absolute error was 0.18 eV (20% of the mean size) in rev-vdW-DF2, 0.33 (37%) in r²SCAN+rVV10, 0.18 (21%) in optB88-vdW and 0.27 (30%) in RPBE. These are too few for a pass.", "A lower arrangement may exist. A fragment that is no step's reactant has seldom had such a start.", "Of 161 random states and tops on covered faces, a search twice as long from another seed found one lower by over 0.1 eV for 29 (18%), by 1.12 eV at most, and only a higher one for 25. It found one for 1 of the 2 that had none.", "In 14 random cases with no spin in the narrower cells, VASP's r²SCAN+rVV10 gave the saddles' heights over their two ends within 0.008 eV of this program's on average (1.0% of their mean size), and 0.04 eV at worst."], "outcome": "The top is a saddle that was converged on DFT's forces, with a negative curvature along its mode. DFT relaxations from its two sides gave the structures before and after it. Those could stop at 0.05 eV/Å, so either may be a shelf and no true minimum.", "top_above_the_reactants_eV": {"covered": {"rev-vdW-DF2": 0.67, "r²SCAN+rVV10": 0.74, "optB88-vdW": 0.71, "RPBE": 0.66, "range": "0.08 eV, 12% of their mean size (0.07 eV without RPBE)"}, "clean": {"rev-vdW-DF2": 0.37, "r²SCAN+rVV10": 0.37, "optB88-vdW": 0.4, "RPBE": 0.54}}, "top_above_the_free_molecule_eV": {"covered": {"rev-vdW-DF2": 0.17, "r²SCAN+rVV10": -0.24, "optB88-vdW": 0.4, "RPBE": 1.43, "range": "1.67 eV, 298% of their mean size (0.64 eV without RPBE)", "signs": "differ"}, "clean": {"rev-vdW-DF2": -0.31, "r²SCAN+rVV10": -0.43, "optB88-vdW": -0.28, "RPBE": 0.25}}, "top_above_the_products_eV": {"covered": {"rev-vdW-DF2": 1.66, "r²SCAN+rVV10": 1.99, "optB88-vdW": 1.58, "RPBE": 1.41, "range": "0.58 eV, 35% of their mean size (0.41 eV without RPBE)"}, "clean": {"rev-vdW-DF2": 1.81, "r²SCAN+rVV10": 1.95, "optB88-vdW": 1.86, "RPBE": 1.71}}, "reaction_energy_eV": {"covered": {"rev-vdW-DF2": -0.99, "r²SCAN+rVV10": -1.25, "optB88-vdW": -0.87, "RPBE": -0.75, "range": "0.50 eV, 52% of their mean size (0.38 eV without RPBE)", "signs": "agree"}, "clean": {"rev-vdW-DF2": -1.43, "r²SCAN+rVV10": -1.58, "optB88-vdW": -1.45, "RPBE": -1.17}}, "rise_of_the_top_from_the_clean_face_eV": {"rev-vdW-DF2": 0.48, "r²SCAN+rVV10": 0.18, "optB88-vdW": 0.68, "RPBE": 1.18, "range": "1.00 eV, 159% of their mean size (0.50 eV without RPBE)", "signs": "agree"}, "rates": {"about": "By transition-state theory, at kT/h over the highest in free energy of the top and the two sides, with no tunnelling, diffusion or count of equivalent paths. Where two fragments meet, a constant is per site, and is to be multiplied by both coverages. The adsorbate's atoms vibrate harmonically on a rigid slab, with imaginary modes and those under 50 cm⁻¹ raised to that, which understates the entropy of what is loosely bound. They leave out the layer's own vibrations and the entropy of its arrangements.", "°C": [200, 300, 400], "forward": {"rev-vdW-DF2_zero_point_change_to_the_top_eV": -0.2, "rev-vdW-DF2_prefactor_over_the_top_at_300_°C_per_s": "1.4e+13", "log10_rate_constant_per_s": {"rev-vdW-DF2": [8.0, 9.0, 9.7], "r²SCAN+rVV10": [7.3, 8.4, 9.2], "optB88-vdW": [7.6, 8.7, 9.4], "RPBE": [8.2, 9.1, 9.8], "range": [0.9, 0.7, 0.6], "range_without_RPBE": [0.7, 0.6, 0.5]}}, "backward": {"rev-vdW-DF2_zero_point_change_to_the_top_eV": -0.08, "rev-vdW-DF2_prefactor_over_the_top_at_300_°C_per_s": "2.0e+13", "log10_rate_constant_per_s": {"rev-vdW-DF2": [-3.6, -0.5, 1.6], "r²SCAN+rVV10": [-7.1, -3.4, -0.9], "optB88-vdW": [-2.7, 0.2, 2.2], "RPBE": [-0.9, 1.6, 3.4], "range": [6.2, 5.0, 4.3], "range_without_RPBE": [4.4, 3.6, 3.1]}}, "from_the_gas": {"about": "Of an ideal gas that is trapped at every collision, and then either leaves or takes this step, on 15 sites a nm². It assumes a free way to where the path begins, which may be a ready hole in the layer, so the real chance may be orders of magnitude lower.", "collisions_per_site_and_s_at_10_Pa": [19000.0, 17000.0, 16000.0], "log10_chance_per_collision_if_the_way_in_is_free": {"rev-vdW-DF2": [-4.3, -4.1, -3.9], "r²SCAN+rVV10": [-0.2, -0.6, -0.9], "optB88-vdW": [-6.7, -6.0, -5.6], "RPBE": [-17.6, -15.1, -13.3], "range": [17.4, 14.5, 12.4], "range_without_RPBE": [6.5, 5.4, 4.7]}}}, "in_rev-vdW-DF2": {"apart": {"H2O*": "O to 2 Mo", "H*": "H to 3 Mo", "OH*": "O to 3 Mo"}, "along_the_path": {"before": {"eV_against_the_top_on_the_structures_mesh": -0.66, "parting_O1–H2_Å": 1.0, "bonded": "O to 2 Mo"}, "top": {"eV_against_the_top_on_the_structures_mesh": 0.0, "parting_O1–H2_Å": 1.22, "bonded": "O to 2 Mo; H to 1 Mo"}, "after": {"eV_against_the_top_on_the_structures_mesh": -1.71, "parting_O1–H2_Å": 2.81, "bonded": "O to 3 Mo; H to 3 Mo"}}, "at_the_top": {"bonds_to_the_slab_Å": {"O1–Mo(s)": [2.21, 2.34], "H2–Mo(s)": [2.15]}, "own_bonds_Å": {"O1–H2": 1.22, "O1–H3": 0.99}, "bader_charge_e": -0.27, "bader_charges_e": {"O1": -1.13, "H2": 0.23, "H3": 0.62}, "work_function_eV": {"the_layer_alone": 6.69, "with_it": 6.79}, "wavenumbers_cm-1": "1224i 182 308 422 534 749 828 1320 3422", "to_the_nearest_spectators_Å": ["H2–C(l) 2.29", "H3–O(l) 2.37", "H2–C(l) 2.59"], "structure_Å": "O1 0.00 0.00 1.55; H2 1.08 -0.49 1.30; H3 -0.30 -0.06 2.49; Mo(s) -0.14 -1.69 -0.06; Mo(s) -1.08 0.91 -0.15; Mo(s) 1.71 0.92 -0.21; C(l) 0.54 -2.68 1.64; O(l) -2.64 0.17 2.75; C(l) 3.18 -1.89 1.85"}}, "notes": ["In RPBE the reactant lies above the free molecule at this structure, so barriers and rates from that state mean little there."], "doubts": ["The barrier to getting through the layer from the gas has no estimate here, and may be what limits this step."], "run_times": ["a search for a fragment's layers with the learned potential PET-MAD (104 atoms): 2,762 s on 16 vCPUs (AMD EPYC).", "anneals by molecular dynamics, and relaxations with a learned potential, and not DFT (92 atoms): 118 s on one shared H100.", "relaxations with a learned potential, and not DFT (92 atoms): 1 s on one shared H100.", "rev-vdW-DF2 relaxation of a slab in our DFT code, 4 runs (92 atoms): 68 to 89 s each on 16 vCPUs (AMD EPYC).", "rev-vdW-DF2 single point on a slab in our DFT code, with a search for lower electronic states, 3 runs (92 to 95 atoms): 21 to 300 s each on 16 vCPUs (AMD EPYC).", "a search for a fragment's poses with the learned potential PET-MAD (67 atoms): 46 s on 16 vCPUs (AMD EPYC).", "a search for a step's saddles with the learned potential PET-MAD, 2 runs (67 to 95 atoms): 572 to 1,375 s each on 16 vCPUs (AMD EPYC, Intel Xeon).", "a search for a fragment's poses among spectators with the learned potential PET-MAD (95 atoms): 360 s on 16 vCPUs (AMD EPYC).", "rev-vdW-DF2 search for a saddle and its ends in our DFT code, with the learned potential PET-MAD choosing the steps (95 atoms): 1,196 s on 16 vCPUs (Intel Xeon).", "r²SCAN+rVV10 single point on a slab in our DFT code, with a search for lower electronic states, 2 runs (92 to 95 atoms): 139 to 574 s each on 16 vCPUs (AMD EPYC, Intel Xeon).", "optB88-vdW single point on a slab in our DFT code, with a search for lower electronic states, 2 runs (92 to 95 atoms): 37 to 160 s each on 16 vCPUs (AMD EPYC, Intel Xeon).", "RPBE single point on a slab in our DFT code, with a search for lower electronic states, 2 runs (92 to 95 atoms): 37 to 74 s each on 16 vCPUs (AMD EPYC, Intel Xeon).", "rev-vdW-DF2 force constants of an adsorbate by finite differences in our DFT code (95 atoms): 580 s on 16 vCPUs (Intel Xeon)."]}